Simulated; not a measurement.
{"kind": "the pinning of a ferroelectric domain wall by a point defect", "material": "Hf₀.₅Zr₀.₅O₂ (ordered, in planes that alternate along c)", "phase": "the polar orthorhombic phase (Pca2₁), with its long axis a, its polar and spacer layers of oxygen stacked along b, and its polar axis c. Its non-polar parent is taken as the cubic fluorite", "condition": "on its own relaxed lattice", "wall": "180° wall on (100), with the tetragonal pattern kept and the polar layers in register", "domains": "B is A under the operation (−a,b,−c) about a cation's site of the cubic fluorite. The tetragonal pattern is the oxygen columns' alternating shift along a.", "route": "As the wall moves, each oxygen stays within its own tetrahedron of cations.", "defect": "a vacancy of O, neutral", "site": "at (0.25, 0.75, 0.25) of the non-polar parent's cell. The oxygen's site has 3 cation neighbours in A and 3 in B", "method": "Plane-wave PAW DFT at 0 K, with no applied field and no zero-point energy, in our DFT code, whose builds are named with the runs below. The main method is r²SCAN+rVV10, on whose forces the structures were relaxed. The periodic cell has 192 sites and two walls, and is 42 Å long. Its vectors are held at the clean cell's, midway through a step. The defect repeats every 7.1 Å along the wall, one to 51 Å², and every energy is for that area. One wall was put at 6 places, 2.6 Å apart. At each, the defect began on its own site, wherever the switching had carried that, and its diffusion wasn't searched. Deep in a domain the defect lies 10.5 Å or more from either wall. Each time DFT relaxed it, the learned potential PET-MAD then relaxed 11 shaken copies, and DFT tried the lowest other forms that it found, and those from the wall's other places, if any. PET-MAD also relaxed up to 22 starts each time with one nearby oxygen moved by about 1 Å. DFT tried up to three low forms from those, and any like forms from the other places, short of a hop, which lowered none of the structures. Switching carries the defect along, and a wall that leaves it behind wasn't calculated. A wall's stated distance leaves out any slide or lean of under a fifth of a step. At its lowest place, the host's moves and any empty site count from a clean cell whose wall lies only about there, which can shift them by 0.1 Å or more. A climbing elastic band joins each place to the next. It began on the clean wall's path, and on another too where PET-MAD found a lower one from other orders of the moving rows. The values in r²SCAN, PBEsol, LDA and HSE06 are single points on the main method's structures, stretched to each one's own lattice, which tend to agree better than separate relaxations would. Our DFT code's energies are on a shifted 2×2×1 k-mesh, at a cutoff of 540 eV (510 in HSE06). Its search for lower electronic states was on for each of those points. They began as closed shells, and all of the main method's were also tested with spin.", "numerical_checks": "For 55 cases in AlN, GaN and ZnO, a cell of 1.5 or 2 times the area, with longer columns, changed 54 bindings by 0.012 eV on average (7% of their mean size, and 0.15 eV at most, though some under 0.04 eV rose by half or more), and one by 0.22 eV, or 46% (GaN's N vacancy with a charge of +3, which took another form in the wider cell). But the barrier through the defect, less the clean wall's, fell in 46 of the 47 that have one, on average by about 100% of its mean size, and in nine enough to change its sign. For three defects in PbTiO₃, at 2.25 times the area, those two changes were 27% and 87%. For six at HfO₂'s Pbca wall, at twice the area, they were 7% and 104%, and for a charged vacancy the second changed sign. At another of HfO₂'s (010) walls three bindings fell by 8 to 38%, most for a charged vacancy that had held the wall partway through a step. So barriers, and such bindings, hold only for the cell that is named. Other walls of fluorites, and the niobates, hadn't been compared so. In 16 cases VASP's bindings on the same structures differed by 4% on average. Three times as many shaken copies changed none of 15 defects in AlN, HfO₂ and PbTiO₃ by over 1 meV, but shakes can miss a lower form altogether. Only fluorites can have had such starts, and the method says if they did. ", "series": ["The 180° wall on (100), with the tetragonal pattern kept and the polar layers in register, moving so that each oxygen stays within its own tetrahedron of cations, in Hf₀.₅Zr₀.₅O₂ (ordered, in planes that alternate along c), on its own relaxed lattice, with a defect at (0.25, 0.75, 0.25) of the non-polar parent's cell, in a supercell of 192 sites, changing the defect", "The 180° wall on (100), with the tetragonal pattern kept and the polar layers in register, moving so that each oxygen stays within its own tetrahedron of cations, with a vacancy of O, neutral, at (0.25, 0.75, 0.25) of the non-polar parent's cell, in a supercell of 192 sites, changing the crystal"], "lab_check": "No measured wall energy, barrier or binding energy was found for HfO₂ or ZrO₂, so these values are unchecked. Of the first twelve 180° walls calculated in Hf₀.₅Zr₀.₅O₂, the main method's lowest is the one that is locally Pbca, which is the one that has been imaged (PMC8814215). That is a weak test, since earlier calculations agree. A preprint's line scans find more La at two of HfO₂'s walls than in the domains (arXiv:2603.15041), and our mark, set beforehand, was that La paired with a vacancy binds by over 0.05 eV at more than half of the walls. It does so at four of the six that were calculated, one of them by only 0.07 eV, and the other two give no binding, since the vacancy hops. That too is weak, as it tests only a sign, and our rule for telling a hop was settled after those runs.", "doubts": ["A free wall's step shifts one domain by 0.6 Å against the other. The fixed cell hinders that, which favours places midway through a step.", "Some of these results are doubtful; see the notes after them."], "frame": "The wall lies in the xy plane, with the domain A above it and B below, and a step moves it upwards, so that B grows. From the non-polar parent, A's cations are shifted against its anions towards +x, and B's towards −x, and at a 90° wall both towards +z as well. A row is a line of atoms along x.", "meanings": "The binding energy is how far the lowest of the wall's places lies below the defect deep in the domain that it prefers. It's about zero or negative for a defect that repels the wall. It's counted from the named site, and another may be far lower even in a domain. The highest climb is the largest rise from any place to a later one as the wall passes, where steps beyond those calculated are taken to have the clean barrier.", "binding_energy_eV": {"r²SCAN+rVV10": 0.135, "r²SCAN": 0.133, "PBEsol": 0.082, "LDA": 0.081, "HSE06": 0.133}, "energy_deep_in_B_less_that_deep_in_A_eV": {"r²SCAN+rVV10": -0.025, "r²SCAN": -0.021, "PBEsol": 0.015, "LDA": 0.008, "HSE06": 0.002}, "clean_wall's_barrier_eV": {"r²SCAN+rVV10": 0.281, "r²SCAN": 0.292, "PBEsol": 0.294, "LDA": 0.293, "HSE06": 0.297}, "barrier_of_the_step_through_the_defect_upwards_and_downwards_eV": {"r²SCAN+rVV10": [0.043, 0.039], "r²SCAN": [0.069, 0.058], "PBEsol": [0.06, 0.062], "LDA": [0.038, 0.042], "HSE06": [0.084, 0.072]}, "highest_climb_to_pass_the_defect_upwards_and_downwards_eV": {"r²SCAN+rVV10": [0.415, 0.446], "r²SCAN": [0.426, 0.447], "PBEsol": [0.391, 0.385], "LDA": [0.382, 0.389], "HSE06": [0.431, 0.43]}, "agreement": "The methods agree on the sign of the defect's binding energy to the wall, and span 40% of the largest value. The methods agree on the sign of the barrier of the step through the defect, as the mean of its two directions, less the clean wall's, and span 14% of the largest value. The methods agree on the sign of the highest climb to pass the defect, in the harder direction, less the clean wall's barrier, and span 42% of the largest value.", "as_the_wall_passes": {"states": ["defect deep in A", "wall 5.3 Å below the defect", "top of band 1", "wall 0.0 Å below the defect", "top of band 2", "wall 2.6 Å above the defect", "top of band 3", "wall 5.2 Å above the defect", "top of band 4", "wall 7.9 Å above the defect", "defect deep in B"], "energies_eV": {"r²SCAN+rVV10": [0.0, 0.006, 0.287, -0.16, -0.116, -0.155, 0.134, -0.086, 0.226, -0.043, -0.025], "r²SCAN": [0.0, 0.005, 0.292, -0.154, -0.085, -0.144, 0.155, -0.081, 0.24, -0.038, -0.021], "PBEsol": [0.0, 0.008, 0.303, -0.081, -0.02, -0.082, 0.207, -0.041, 0.286, -0.001, 0.015], "LDA": [0.0, 0.01, 0.309, -0.076, -0.038, -0.081, 0.199, -0.046, 0.281, -0.008, 0.008], "HSE06": [0.0, 0.006, 0.296, -0.133, -0.049, -0.121, 0.179, -0.058, 0.265, -0.014, 0.002]}}, "in_r²SCAN+rVV10": {"clean_wall_energy_mJ_per_m2": 250, "single_domain": {"lattice_Å": {"a": 5.251, "b": 5.039, "c": 5.063}, "change_of_polarisation_as_the_wall_passes_by_Berry_phases_µC_per_cm2": 107.8}, "deep_in_A": {"a vacancy of O": {"distances_of_the_nearest_counter_ions_from_the_empty_site_Å": [2.01, 2.15, 2.16, 3.2]}, "furthest_move_of_a_host_atom": "O, by 0.10 Å"}, "deep_in_B": {"a vacancy of O": {"distances_of_the_nearest_counter_ions_from_the_empty_site_Å": [2.0, 2.14, 2.15, 3.26]}, "furthest_move_of_a_host_atom": "O, by 0.09 Å"}, "at_the_lowest_of_the_wall's_places": {"a vacancy of O": {"distances_of_the_nearest_counter_ions_from_the_empty_site_Å": [1.96, 1.98, 2.22, 2.96]}, "furthest_move_of_a_host_atom": "O, by 0.17 Å"}}, "from_the_last_filled_level_to_the_first_empty_one_on_the_k-mesh_deep_in_A_deep_in_B_and_at_the_lowest_place_eV": {"r²SCAN+rVV10": [1.49, 1.5, 1.32], "HSE06": [2.12, 2.12, 1.99], "with_the_walls_and_no_defect": {"r²SCAN+rVV10": 4.38, "HSE06": 5.51}}, "structure_in_r²SCAN+rVV10": {"about": "The atoms within 3.9 Å of the defect at the lowest of the wall's places, in Å from it.", "atoms": ["Hf -1.168 1.279 0.924", "Zr 1.326 -1.308 0.665", "Zr 1.042 1.014 -1.679", "O -0.124 2.360 -0.623", "O -0.300 0.156 2.570", "O 2.402 -0.348 -0.972", "O -0.088 -2.549 -0.607", "O 0.164 -0.574 -2.553", "O -2.554 -0.279 -0.935", "O 2.276 0.219 1.594", "Hf -1.479 -1.660 -1.952", "O 0.119 -2.431 2.009", "O -2.803 0.193 1.603", "O 0.113 2.609 1.979", "O 2.486 2.249 -0.371", "O -2.599 2.258 -0.347", "O 2.463 -2.781 -0.347", "Zr 1.414 1.237 3.270", "O -2.577 -2.789 -0.371", "O -0.242 2.063 -3.259"]}, "notes_on_the_results": {"doubts": ["From 1 of its places all or part of the flat wall leant or moved, as it relaxed or in the search for lower forms.", "The clean barrier in this cell is 11% below that of the same wall in its narrowest cell, for equal areas."]}, "run_times": ["r²SCAN+rVV10 relaxation of the unit cell in our DFT code, with starts or steps proposed by the learned potential PET-MAD, and its Berry phases (12 atoms): 55 s on 8 vCPUs (AMD EPYC).", "r²SCAN+rVV10 relaxations and elastic bands of a clean wall in our DFT code, with starts or steps proposed by the learned potential PET-MAD and a rough term for long-range fields (96 atoms): 2,003 s on 16 vCPUs (AMD EPYC).", "r²SCAN+rVV10 single points in our DFT code, with a search for lower electronic states, 3 runs (96 to 192 atoms): 882 to 9,273 s each on 16 vCPUs (AMD EPYC, Intel Xeon).", "r²SCAN+rVV10 relaxations and elastic bands of the clean wall in the defect's cell, in our DFT code, with starts or steps proposed by the learned potential PET-MAD (192 atoms): 2,505 s on 32 vCPUs (AMD EPYC).", "r²SCAN+rVV10 relaxations of the defect with the wall at one place, in our DFT code, with starts or steps proposed by the learned potential PET-MAD, 8 runs (191 atoms): 396 to 1,888 s each on 16 vCPUs (AMD EPYC, Intel Xeon).", "r²SCAN+rVV10 relaxations in our DFT code, where the defect's forms at the wall's places differed, from each other's (191 atoms): 1,734 s on 16 vCPUs (AMD EPYC).", "a search by the learned potential PET-MAD for forms of the defect with one anion moved far, and r²SCAN+rVV10 relaxations in our DFT code of any low ones, 8 runs (191 atoms): 512 to 1,188 s each on 16 vCPUs (AMD EPYC, Intel Xeon).", "r²SCAN+rVV10 elastic bands of one step of the wall, in our DFT code, with starts or steps proposed by the learned potential PET-MAD, 4 runs (191 atoms): 2,066 to 4,092 s each on 16 vCPUs (AMD EPYC, Intel Xeon).", "r²SCAN relaxation of the unit cell in our DFT code, with starts or steps proposed by the learned potential PET-MAD, and its Berry phases (12 atoms): 61 s on 8 vCPUs (AMD EPYC).", "r²SCAN single points in our DFT code, with a search for lower electronic states, 2 runs (191 to 192 atoms): 1,176 to 1,603 s each on 16 vCPUs (AMD EPYC, Intel Xeon).", "PBEsol relaxation of the unit cell in our DFT code, with starts or steps proposed by the learned potential PET-MAD, and its Berry phases (12 atoms): 62 s on 8 vCPUs (AMD EPYC).", "PBEsol single points in our DFT code, with a search for lower electronic states, 2 runs (191 to 192 atoms): 437 to 969 s each on 16 vCPUs (Intel Xeon).", "LDA relaxation of the unit cell in our DFT code, with starts or steps proposed by the learned potential PET-MAD, and its Berry phases (12 atoms): 55 s on 8 vCPUs (AMD EPYC).", "LDA single points in our DFT code, with a search for lower electronic states, 2 runs (191 to 192 atoms): 300 to 772 s each on 16 vCPUs (AMD EPYC, Intel Xeon).", "HSE06 relaxation of the unit cell in our DFT code, with starts or steps proposed by the learned potential PET-MAD (12 atoms): 60 s on 8 vCPUs (AMD EPYC).", "HSE06 single points in our DFT code, with a search for lower electronic states, 2 runs (191 to 192 atoms): 170 to 271 s each on one H100."]}